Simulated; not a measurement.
{"formula": "Cs2NiPd3F12", "space_group": "C2/m", "property": "altermagnetism and spin splitting", "method": {"name": "r²SCAN+U (U = 2.4 eV on Ni)", "program": "dft", "known_error": "Its classing of a given order agreed with a second analysis for all 137 antiferromagnets in our tests, so it is as sure as the calculated order and structure."}, "notes": ["These values belong to the calculated collinear order, which may well not be the real one, and another order would have others.", "The remaining notes are on the crystal's structure and ground state.", "r²SCAN+U can choose the wrong magnetic order, or give one to a crystal that really has none."], "caution": "The crystal's structure or ground state is in some doubt; see the notes after the results.", "values": {"is_altermagnet": false, "largest_spin_moment_within_a_sphere_μB": 1.72}, "structure": {"cell": {"a": 12.679, "b": 7.924, "c": 7.316, "beta": 124.9}, "sites": [["Cs", "4i", 0.3727, 0, 0.6403], ["Ni", "2a", 0, 0, 0], ["Pd", "2c", 0, 0, 0.5], ["Pd", "4e", 0.25, 0.25, 0], ["F", "4i", 0.0841, 0, 0.3212], ["F", "4i", 0.3251, 0, 0.055], ["F", "8j", 0.1188, 0.1909, 0.0526], ["F", "8j", 0.1316, 0.2081, 0.6769]], "relaxed_in": "r²SCAN+U (U = 2.4 eV on Ni)", "starting_structure": "a calculated one from the Alexandria database"}, "ground_state": {"method": "r²SCAN+U", "program": "dft", "energy_above_hull_meV_per_atom": 22, "magnetic_order": "antiferromagnetic", "kind_of_order_is_decided_in_this_method": false}, "notes_on_the_results": {"notes": ["In the calculated order, spins are parallel out to 3.66 Å, and opposed in half of the Ni–Pd2 pairs at 3.74 Å and in half of the Pd1–Pd2 pairs at 3.75 Å. An element's sites are numbered as they come in the structure. The real crystal's pattern can be another.", "It isn't an altermagnet, since a translation takes one spin's atoms to the other's, which makes the two spins' bands the same at every k-point. None of the orders that were searched is one.", "The remaining notes are on the crystal's structure and ground state.", "The crystal's relaxation began in space group R-3m with 18 atoms in the primitive cell, and didn't keep that symmetry.", "The magnetic order is undecided, since the lowest states are too close to rank with confidence.", "Against the structure on which the magnetic orders were first compared, the lowest one's relaxation strains the crystal by up to 4.4% and shifts atoms by up to 0.16 Å.", "The crystal has moments on Pd, which has no U, and in our tests on such compounds the gap in r²SCAN+U was typically a third of HSE06's."]}}